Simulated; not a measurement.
{"material": "AgMg(110) on TaN-ended Ta₂N(11−21) (ε-Fe₂N structure)", "family": "metal films on conducting carbides and nitrides", "design": {"metal": "AgMg(110)", "substrate": "Ta2N(11-21):TaN"}, "interface": "AgMg(110) on TaN-ended Ta₂N(11−21) (ε-Fe₂N structure)", "metal_structure": "caesium chloride", "model": "A clean film on a clean face, at 0 K. It is strained to a common cell with at least six of its atoms to a layer, and never to a smaller one or a multiple of that, even where the two lattices match, so it usually meets the face at many different sites. The work of adhesion is the work to part them, or twice the metal's surface energy if that is less. The contact angle follows from it by the Young–Dupré equation.", "method": "r²SCAN+rVV10 with PAW at 450 eV, in the DFT code. The learned potential PET-MAD searched for the face's reconstruction and the film's placing, and DFT relaxed the lowest that it found, with the ceramic's lower half held and the film's outer layers rigid. There is no dipole correction. Each material's crystal and surface energy, and an insulator's band edges, were calculated once beforehand, and aren't among this design's timed runs.", "check_against_measurements": {"summary": "The work of adhesion was compared with published wetting, mostly read at second hand (Samsonov 1980, Xiao 1996, Nicholas 1998, Frage 2002, and others). Nearly all is of liquid drops, whose works were divided by 0.78, the median ratio of the liquids' measured tensions to the calculated surface energies. Only six pairs on these crystals were scored, too few for a verdict. Changes between Ag, Cu, Co and Ni on TiN were 0.89 J/m² off, against 1.68 for predicting none. The one change of substrate was 2.7 J/m² off, against a single doubtful angle for Co on ZrN, so the least change is supported only for a change of metal. On TiN and TiC, Ag, Cu, Co and Sn came out 0.5 to 1.2 J/m² too high. Pairs that reacted in the laboratory or were disputed were left out, though some are allowed here, such as Co on TiC. The angle was not scored, and the height is unchecked. Those six are all on the rock salt structure. Two that were found later, Cu on Mo₂C and Ag on Ti₂SnC, were missed by 0.1 and 0.2 J/m². The second was calculated to wet fully, so its value is just twice silver's surface energy. The other structures are unchecked, as are films of Sb, Bi and compounds.", "properties": {"work of adhesion": {"bar": "missed, with an error in a change of 1.30 J/m² where at most 0.45 was allowed, on 4 independent changes where 8 were needed", "least_change_taken_as_resolved": "1.5 J/m²"}}}, "warnings": ["This face's ending names its highest atoms, or an ionic crystal's highest cation, which needn't make up its whole outer plane.", "To fit the cell, the film is strained by over 7% in one direction, far more than a thick film would hold. The work to part is that strained film's, while the metal's surface energy, which sets the contact angle and caps the work of adhesion, is the unstrained one.", "The film is perfectly ordered, and none of its elements is let gather at a face. Its contact angle is only formal."], "work_of_adhesion_J_per_m2": 2.18, "work_to_part_J_per_m2": 2.35, "work_to_part_before_sides_relax_J_per_m2": 2.83, "work_to_part_by_PET_MAD_J_per_m2": 2.19, "given_back_as_sides_relax_J_per_m2": {"film": 0.26, "ceramic": 0.22}, "contact_angle_degrees": 0, "metal_surface_energy_J_per_m2": 1.09, "ceramic_surface_energy_mean_of_both_faces_J_per_m2": 2.89, "first_layer_above_highest_ceramic_atom_angstrom": 2.27, "first_layer_to_nearest_ceramic_atom": {"Ag–Ta": {"least_angstrom": 2.81, "mean_angstrom": 2.9, "film_atoms": 7, "film_atoms_near_the_least": 7, "near_means_within_angstrom": 0.35}, "Ag–N": {"least_angstrom": 2.66, "mean_angstrom": 3.28, "film_atoms": 7, "film_atoms_near_the_least": 1, "near_means_within_angstrom": 0.35}, "Mg–Ta": {"least_angstrom": 2.9, "mean_angstrom": 2.97, "film_atoms": 7, "film_atoms_near_the_least": 7, "near_means_within_angstrom": 0.35}, "Mg–N": {"least_angstrom": 2.3, "mean_angstrom": 3.28, "film_atoms": 7, "film_atoms_near_the_least": 2, "near_means_within_angstrom": 0.35}}, "in_the_top_angstrom_of_a_cell_of_the_bare_face": "2 N and 6 Ta", "area_angstrom2": 102.1, "film_principal_strains": [0.0487, -0.09], "angle_as_laid_between_film_shortest_in_plane_bond_and_face_shortest_repeat_degrees": 10.7, "k_mesh": [3, 2, 1], "crystals": ["Ta₂N is indexed in P-31m, with a = 5.279 Å, c = 4.921 Å, as DFT relaxed it. It started from the Materials Project's entry mp-1079438, which PET-MAD relaxed first.", "AgMg is indexed in Pm-3m, with a = 3.288 Å, as DFT relaxed it. It started from the Crystallography Open Database's entry 1509456, which PET-MAD relaxed first."], "structure_relaxed_by_PET_MAD": {"cell_angstrom": [[5.792, 7.075, 0.0], [-8.641, 7.075, 0.0], [0.0, 0.0, 28.526]], "elements": ["Ta", "Ta", "Ta", "Ta", "Ta", "Ta", "N", "N", "Ta", "Ta", "Ta", "Ta", "Ta", "Ta", "N", "N", "N", "N", "Ta", "Ta", "Ta", "Ta", "Ta", "Ta", "N", "N", "Ta", "Ta", "Ta", "Ta", "Ta", "Ta", "N", "N", "N", "N", "Ta", "Ta", "Ta", "Ta", "Ta", "Ta", "N", "N", "Ta", "Ta", "Ta", "Ta", "Ta", "Ta", "N", "N", "N", "N", "Ta", "Ta", "Ta", "Ta", "Ta", "Ta", "N", "N", "Ta", "Ta", "Ta", "Ta", "Ta", "Ta", "N", "N", "N", "N", "Mg", "Mg", "Mg", "Mg", "Mg", "Mg", "Mg", "Ag", "Ag", "Ag", "Ag", "Ag", "Ag", "Ag", "Mg", "Mg", "Mg", "Mg", "Mg", "Mg", "Mg", "Ag", "Ag", "Ag", "Ag", "Ag", "Ag", "Ag", "Mg", "Mg", "Mg", "Mg", "Mg", "Mg", "Mg", "Ag", "Ag", "Ag", "Ag", "Ag", "Ag", "Ag", "Mg", "Mg", "Mg", "Mg", "Mg", "Mg", "Mg", "Ag", "Ag", "Ag", "Ag", "Ag", "Ag", "Ag"], "positions_angstrom": [[-3.567, 3.134, 13.566], [-4.932, 9.91, 13.565], [0.388, 7.61, 13.555], [-7.147, 7.6, 13.512], [-1.62, 5.343, 13.519], [-3.156, 12.359, 13.664], [-1.058, 12.618, 13.378], [0.5, 5.488, 13.487], [-0.757, 10.543, 13.148], [0.62, 3.378, 13.17], [-4.709, 5.863, 13.37], [2.63, 5.58, 13.202], [-1.34, 1.07, 13.218], [-2.57, 8.073, 13.328], [-1.486, 3.22, 13.395], [-2.849, 10.248, 13.466], [0.748, 9.296, 12.296], [-6.492, 9.23, 12.288], [-1.136, 12.725, 11.267], [0.33, 5.652, 11.284], [-1.631, 3.312, 11.208], [-3.043, 10.36, 11.252], [2.229, 8.048, 11.287], [-4.945, 7.979, 11.336], [4.349, 8.246, 11.118], [-2.835, 8.237, 11.173], [-2.627, 6.12, 10.952], [4.555, 6.117, 10.933], [-0.73, 8.488, 10.917], [0.675, 1.403, 10.901], [1.201, 10.857, 10.883], [2.638, 3.729, 10.898], [0.77, 7.268, 9.931], [-6.44, 7.273, 9.934], [-1.166, 4.912, 9.906], [-2.612, 11.962, 9.913], [-1.609, 1.317, 8.951], [-3.033, 8.392, 8.951], [-4.964, 6.033, 8.95], [2.253, 6.033, 8.95], [-1.102, 10.75, 8.95], [0.323, 3.676, 8.95], [1.012, 10.988, 8.749], [2.437, 3.913, 8.749], [1.205, 8.873, 8.577], [-6.012, 8.873, 8.577], [-2.651, 4.19, 8.512], [-4.076, 11.264, 8.512], [-7.961, 6.535, 8.568], [-0.744, 6.535, 8.568], [-0.984, 2.823, 5.509], [-2.408, 9.898, 5.509], [2.747, 7.588, 7.636], [-4.47, 7.588, 7.636], [-4.964, 4.109, 6.603], [2.252, 4.109, 6.603], [-1.09, 8.774, 6.528], [0.334, 1.699, 6.528], [-3.001, 6.408, 6.634], [4.216, 6.408, 6.634], [-8.105, 6.657, 6.272], [-0.888, 6.657, 6.272], [-2.051, 11.605, 6.443], [-0.627, 4.531, 6.443], [-5.987, 6.898, 6.319], [1.23, 6.898, 6.319], [-2.623, 2.221, 6.433], [-4.047, 9.295, 6.433], [-4.52, 5.732, 5.5], [2.696, 5.732, 5.5], [1.003, 9.068, 6.25], [-6.213, 9.068, 6.25], [6.392, 12.28, 15.764], [5.388, 7.928, 16.009], [0.735, 18.517, 16.042], [2.582, 12.795, 15.947], [1.258, 8.985, 16.078], [-0.463, 13.934, 16.195], [3.696, 17.009, 15.78], [4.7, 14.472, 15.99], [3.966, 10.374, 16.072], [8.701, 14.157, 15.541], [1.596, 15.386, 15.853], [0.25, 11.364, 15.911], [7.473, 9.601, 15.795], [-2.624, 12.465, 16.485], [6.78, 14.021, 18.316], [5.584, 9.988, 18.328], [4.192, 6.025, 18.447], [3.351, 15.036, 18.346], [2.152, 10.962, 18.368], [0.164, 16.075, 18.318], [-1.005, 11.93, 18.497], [4.475, 12.496, 18.237], [3.274, 8.51, 18.194], [7.771, 11.504, 18.359], [1.178, 13.514, 18.385], [-0.171, 9.407, 18.356], [-2.082, 14.495, 18.499], [2.399, 17.611, 18.408], [6.124, 12.008, 20.701], [4.876, 7.966, 20.701], [0.779, 18.072, 20.701], [2.827, 13.019, 20.701], [1.579, 8.976, 20.701], [-0.469, 14.03, 20.701], [4.075, 17.062, 20.701], [5.1, 14.535, 20.701], [3.852, 10.492, 20.701], [8.396, 13.524, 20.701], [1.803, 15.546, 20.701], [0.555, 11.503, 20.701], [7.148, 9.482, 20.701], [-2.741, 12.514, 20.701], [6.748, 14.03, 23.026], [5.5, 9.987, 23.026], [4.252, 5.944, 23.026], [3.451, 15.04, 23.026], [2.203, 10.998, 23.026], [0.155, 16.051, 23.026], [-1.093, 12.008, 23.026], [4.476, 12.514, 23.026], [3.228, 8.471, 23.026], [7.772, 11.503, 23.026], [1.179, 13.524, 23.026], [-0.069, 9.482, 23.026], [-2.117, 14.535, 23.026], [2.427, 17.567, 23.026]]}, "structure_relaxed_by_DFT": {"cell_angstrom": [[5.792, 7.075, 0.0], [-8.641, 7.075, 0.0], [0.0, 0.0, 28.526]], "elements": ["Ta", "Ta", "Ta", "Ta", "Ta", "Ta", "N", "N", "Ta", "Ta", "Ta", "Ta", "Ta", "Ta", "N", "N", "N", "N", "Ta", "Ta", "Ta", "Ta", "Ta", "Ta", "N", "N", "Ta", "Ta", "Ta", "Ta", "Ta", "Ta", "N", "N", "N", "N", "Ta", "Ta", "Ta", "Ta", "Ta", "Ta", "N", "N", "Ta", "Ta", "Ta", "Ta", "Ta", "Ta", "N", "N", "N", "N", "Ta", "Ta", "Ta", "Ta", "Ta", "Ta", "N", "N", "Ta", "Ta", "Ta", "Ta", "Ta", "Ta", "N", "N", "N", "N", "Mg", "Mg", "Mg", "Mg", "Mg", "Mg", "Mg", "Ag", "Ag", "Ag", "Ag", "Ag", "Ag", "Ag", "Mg", "Mg", "Mg", "Mg", "Mg", "Mg", "Mg", "Ag", "Ag", "Ag", "Ag", "Ag", "Ag", "Ag", "Mg", "Mg", "Mg", "Mg", "Mg", "Mg", "Mg", "Ag", "Ag", "Ag", "Ag", "Ag", "Ag", "Ag", "Mg", "Mg", "Mg", "Mg", "Mg", "Mg", "Mg", "Ag", "Ag", "Ag", "Ag", "Ag", "Ag", "Ag"], "positions_angstrom": [[-3.564, 3.13, 13.534], [-4.917, 9.914, 13.536], [0.325, 7.594, 13.528], [-7.17, 7.57, 13.486], [-1.618, 5.315, 13.513], [-3.158, 12.342, 13.651], [-1.051, 12.604, 13.393], [0.51, 5.481, 13.473], [-0.758, 10.545, 13.147], [0.628, 3.37, 13.183], [-4.687, 5.835, 13.33], [2.64, 5.594, 13.007], [-1.298, 1.076, 13.173], [-2.6, 8.054, 13.308], [-1.479, 3.18, 13.402], [-2.847, 10.23, 13.462], [0.747, 9.271, 12.301], [-6.491, 9.199, 12.289], [-1.121, 12.717, 11.258], [0.326, 5.65, 11.26], [-1.625, 3.327, 11.207], [-3.053, 10.381, 11.26], [2.234, 8.05, 11.275], [-4.956, 7.978, 11.329], [4.341, 8.267, 11.1], [-2.846, 8.244, 11.168], [-2.66, 6.106, 10.923], [4.55, 6.116, 10.882], [-0.746, 8.485, 10.926], [0.676, 1.409, 10.889], [1.221, 10.838, 10.884], [2.672, 3.696, 10.88], [0.754, 7.28, 9.927], [-6.451, 7.277, 9.934], [-1.157, 4.932, 9.899], [-2.588, 11.983, 9.905], [-1.609, 1.317, 8.951], [-3.033, 8.392, 8.951], [-4.964, 6.033, 8.95], [2.253, 6.033, 8.95], [-1.102, 10.75, 8.95], [0.323, 3.676, 8.95], [1.012, 10.988, 8.749], [2.437, 3.913, 8.749], [1.205, 8.873, 8.577], [-6.012, 8.873, 8.577], [-2.651, 4.19, 8.512], [-4.076, 11.264, 8.512], [-7.961, 6.535, 8.568], [-0.744, 6.535, 8.568], [-0.984, 2.823, 5.509], [-2.408, 9.898, 5.509], [2.747, 7.588, 7.636], [-4.47, 7.588, 7.636], [-4.964, 4.109, 6.603], [2.252, 4.109, 6.603], [-1.09, 8.774, 6.528], [0.334, 1.699, 6.528], [-3.001, 6.408, 6.634], [4.216, 6.408, 6.634], [-8.105, 6.657, 6.272], [-0.888, 6.657, 6.272], [-2.051, 11.605, 6.443], [-0.627, 4.531, 6.443], [-5.987, 6.898, 6.319], [1.23, 6.898, 6.319], [-2.623, 2.221, 6.433], [-4.047, 9.295, 6.433], [-4.52, 5.732, 5.5], [2.696, 5.732, 5.5], [1.003, 9.068, 6.25], [-6.213, 9.068, 6.25], [6.4, 12.229, 15.751], [5.38, 7.93, 15.996], [0.735, 18.5, 16.01], [2.564, 12.863, 15.908], [1.307, 8.923, 16.05], [-0.421, 13.899, 16.157], [3.742, 16.991, 15.771], [4.723, 14.423, 15.975], [3.967, 10.434, 16.037], [8.749, 14.086, 15.424], [1.593, 15.462, 15.839], [0.323, 11.328, 15.849], [7.47, 9.57, 15.733], [-2.62, 12.46, 16.411], [6.786, 14.001, 18.265], [5.611, 9.984, 18.268], [4.183, 6.066, 18.37], [3.353, 15.062, 18.295], [2.143, 10.978, 18.309], [0.165, 16.077, 18.266], [-0.977, 11.904, 18.424], [4.454, 12.496, 18.222], [3.269, 8.546, 18.155], [7.796, 11.505, 18.361], [1.194, 13.532, 18.388], [-0.132, 9.382, 18.331], [-2.052, 14.474, 18.472], [2.385, 17.643, 18.4], [6.13, 12.011, 20.666], [4.882, 7.968, 20.666], [0.785, 18.075, 20.666], [2.833, 13.021, 20.666], [1.585, 8.979, 20.666], [-0.463, 14.032, 20.666], [4.081, 17.064, 20.666], [5.106, 14.537, 20.666], [3.858, 10.495, 20.666], [8.402, 13.527, 20.666], [1.809, 15.548, 20.666], [0.561, 11.505, 20.666], [7.154, 9.484, 20.666], [-2.735, 12.516, 20.666], [6.754, 14.032, 22.99], [5.506, 9.989, 22.99], [4.258, 5.947, 22.99], [3.457, 15.043, 22.99], [2.209, 11.0, 22.99], [0.161, 16.053, 22.99], [-1.087, 12.011, 22.99], [4.482, 12.516, 22.99], [3.234, 8.473, 22.99], [7.778, 11.505, 22.99], [1.185, 13.527, 22.99], [-0.063, 9.484, 22.99], [-2.111, 14.537, 22.99], [2.433, 17.569, 22.99]]}, "work_of_adhesion_is_capped": "The calculated work to part is larger than the metal's own work of cohesion, so the work of adhesion is the latter. The work to part is the interface's, and a margin of under about 0.1 J/m² doesn't settle which would break first.", "run_times": ["search of a film's placings with PET-MAD (128 atoms): 61 s on 16 vCPUs (Intel Xeon).", "r²SCAN+rVV10 relaxation of a slab, 5 runs (56 to 128 atoms): 31 to 490 s each on 16 vCPUs (AMD EPYC)."]}